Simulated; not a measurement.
{"formula": "KLiYF5", "space_group": "P2_1/c", "property": "refractive index and optical absorption", "method": {"name": "r²SCAN by independent particles, moved to HSE06's gap, without excitons, local fields, phonons or spin–orbit coupling", "program": "dft", "known_error": "In our tests on 54 crystals with direct gaps over 1.2 eV, it missed the refractive index measured below the gap by 3% on average, while Abbe numbers were about a quarter too high, and absorption near the edge was often only half the measured."}, "notes": ["The onsets rest on HSE06's gap, which is too narrow in such halides, and leave out excitons, which lower a real edge and so take back part of that error. In our tests on five, that gap lay from 1.5 eV under the measured edge of absorption to 0.3 above it.", "The remaining notes are on the crystal's structure and ground state.", "The gap of a halide in r²SCAN is typically 25 to 35% too narrow, by our tests."], "values": {"refractive_index_at_long_wavelengths": 1.45, "electronic_permittivity": 2.09, "refractive_index_at_589_nm": 1.45, "birefringence_at_long_wavelengths": 0.004, "birefringence_at_589_nm": 0.004, "abbe_number": 100, "onset_of_direct_absorption_at_1_per_μm_eV": 9.51, "onset_above_band_gap_eV": 0.07, "onset_of_direct_absorption_at_10_per_μm_eV": 10.37, "direct_absorption_at_589_nm_per_μm": 0, "efficiency_of_an_ideal_solar_cell_0.5_μm_thick_by_direct_absorption_percent": 0.0}, "structure": {"cell": {"a": 6.381, "b": 23.691, "c": 6.307, "beta": 113.35}, "sites": [["K", "4e", 0.1573, 0.2009, 0.4595], ["K", "4e", 0.2567, 0.0495, 0.5444], ["Li", "4e", 0.2198, 0.5021, 0.5546], ["Li", "4e", 0.352, 0.7496, 0.9633], ["Y", "4e", 0.1065, 0.6259, 0.6827], ["Y", "4e", 0.4715, 0.626, 0.3178], ["F", "4e", 0.0177, 0.5316, 0.6903], ["F", "4e", 0.0855, 0.7137, 0.7861], ["F", "4e", 0.1223, 0.6113, 0.0486], ["F", "4e", 0.1625, 0.1226, 0.1731], ["F", "4e", 0.2565, 0.6776, 0.4678], ["F", "4e", 0.2586, 0.1327, 0.8269], ["F", "4e", 0.3236, 0.5726, 0.5375], ["F", "4e", 0.46, 0.6379, 0.9524], ["F", "4e", 0.4651, 0.0371, 0.2482], ["F", "4e", 0.4876, 0.2222, 0.2279]], "relaxed_in": "r²SCAN", "starting_structure": "a calculated one from the Materials Project"}, "ground_state": {"method": "r²SCAN", "program": "dft", "energy_above_hull_meV_per_atom": 0, "magnetic_order": "none"}, "notes_on_the_results": {"notes": ["Every transition is moved up by 1.37 eV, which makes the least direct gap 9.45 eV, as in HSE06. That is also its band gap, to within 0.02 eV.", "The transition across r²SCAN's least direct gap, at Γ, is allowed: its Kane energy 2|p|²/m is 1.55 eV, as a mean over polarisations. That is summed over the 4 transitions within about 0.03 eV of the lowest. Another strong transition lies only 0.13 eV higher, and isn't counted.", "Some polarisation reaches 1 per μm at 9.45 eV, and at 9.67 eV all of them do, a spread of 0.21 eV. The first polarisation lies at 31° from a and the last along b, 90° apart.", "Up to 16 eV, the mean ε₂, smoothed by 0.1 eV, has a peak of 3.0 at 12.9 eV."]}, "run_times": {"this_property": ["HSE06 single point with band energies (64 atoms, 9 k-points, bands at 8 k-points): 67 s on 32 vCPUs (Intel Xeon).", "r²SCAN single point with independent-particle optics (64 atoms, 20 k-points, 499 bands, k·p interpolation between the k-points): 2.7 min on 16 vCPUs (Intel Xeon).", "r²SCAN single point with independent-particle optics (64 atoms, 20 k-points, 1 k-point for the optics, 191 empty bands): 55 s on 16 vCPUs (Intel Xeon).", "Together these used 93 vCPU-minutes."]}}